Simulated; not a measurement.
{"formula": "LaSe2Br2", "space_group": "P-1", "property": "refractive index and optical absorption", "method": {"name": "r²SCAN+rVV10 by independent particles, moved to HSE06's gap, without excitons, local fields, phonons or spin–orbit coupling", "program": "dft", "known_error": "In our tests on 54 crystals with direct gaps over 1.2 eV, it missed the refractive index measured below the gap by 3% on average, while Abbe numbers were about a quarter too high, and absorption near the edge was often only half the measured."}, "notes": ["Local fields, which are strong in a molecule or a molecular ion, would lower the index most along its bonds, and can halve the birefringence. r²SCAN+rVV10 misplaces the f levels of La, so the transitions from or to them are unreliable.", "The onsets share the error of HSE06's gap. In our tests on 150 semiconductors to which it gave 1 to 4 eV, HSE06 missed the measured gap by 0.3 eV on average, and was up to about 1 eV too narrow in ionic ones.", "Coordinates of k are in the reciprocal axes of the conventional cell."], "caution": "Some of these results are doubtful; see the notes after them.", "structure": {"cell": {"a": 7.469, "b": 8.071, "c": 8.077, "alpha": 133.41, "beta": 109.65, "gamma": 86.27}, "sites": [["La", "2i", 0.167, -0.0688, 0.2657], ["Se", "2i", 0.1157, 0.3194, 0.2647], ["Se", "2i", 0.1779, 0.866, 0.8469], ["Br", "2i", 0.1657, 0.3224, 0.7876], ["Br", "2i", 0.4282, 0.7797, 0.4893]], "relaxed_in": "r²SCAN+rVV10", "starting_structure": "a calculated one from the Alexandria database"}, "values": {"refractive_index_at_long_wavelengths": 2.39, "electronic_permittivity": 5.69, "refractive_index_at_589_nm": 2.83, "refractive_index_at_589_nm_by_polarisation": {"at 39° from b": 2.32, "at 26° from a": 2.66, "at 66° from b": 3.42}, "birefringence_at_long_wavelengths": 0.395, "birefringence_at_589_nm": 1.1, "abbe_number": null, "onset_of_direct_absorption_at_1_per_μm_eV": 1.53, "onset_above_band_gap_eV": 0.4, "onset_of_direct_absorption_at_10_per_μm_eV": 2.31, "direct_absorption_at_589_nm_per_μm": 0.21, "efficiency_of_an_ideal_solar_cell_0.5_μm_thick_by_direct_absorption_percent": 16.5}, "ground_state": {"method": "r²SCAN+rVV10", "program": "dft", "energy_above_hull_meV_per_atom": 91, "magnetic_order": "none"}, "notes_on_the_results": {"notes": ["Every transition is moved up by 0.47 eV, which makes the least direct gap 1.53 eV, as in HSE06. The band gap in HSE06 is 1.13 eV, and without phonons nothing is absorbed between the two.", "The transition across r²SCAN+rVV10's least direct gap, at the zone-boundary point k = (0, 0, 0.5), is weak: its Kane energy 2|p|²/m is 0.40 eV, as a mean over polarisations. The first transition at that point whose mean Kane energy is 1 eV or more lies 0.90 eV higher.", "Some polarisation reaches 1 per μm at 1.53 eV, but from 1.95 to 2.18 eV none does, and only at 2.31 eV do they all. The first polarisation lies at 53° from a and the last at 47° from c, 85° apart. In between, the strongest absorption falls back to 0.59 per μm, at 2.09 eV.", "Up to 9 eV, the mean ε₂, smoothed by 0.1 eV, has 6 peaks, of which the lowest in energy and the most prominent are 0.88 at 1.7 eV, 5.6 at 2.4 eV, 6.7 at 6.1 eV and 6.7 at 7.6 eV.", "Light of 589 nm lies above the direct gap, so the index there is the real part of a complex one, which we haven't tested and which can change fast with the wavelength. The mean index doesn't rise from 656 nm to 486, where it is 2.57 and 2.44, so it has no Abbe number.", "Sunlight (AM1.5G) offers 43.2 mA/cm² above the band gap of 1.13 eV, of which a film 500 nm thick on a mirror, with no reflection at its front, absorbs 21.8 by direct transitions. With only the radiative loss of a perfect absorber with that gap, a film's efficiency would be 16.5%. With so indirect a gap a real film also absorbs with a phonon's help, as silicon does, and could be far more efficient.", "A weaker band lies below the main absorption, and the onset at 1 per μm may be either's.", "The remaining notes are on the crystal's structure and ground state.", "The crystal's relaxation moved far from the starting structure.", "The crystal's strongest bonds, judged by their lengths, formed layers before its relaxation, and now form a three-dimensional network.", "Started from a learned potential's guess instead, DFT relaxes the crystal into another form, with space group C2/m and 31.14 Å³ per atom, which is 9 meV per atom lower, and which the energy above the hull doesn't count.", "At its size, the gap in r²SCAN+rVV10 is typically 20 to 40% too narrow, by our tests, and can be under half the real one."]}, "run_times": {"this_property": ["HSE06 single point with band energies (10 atoms, 60 k-points, bands at 9 k-points): 19 s on 32 vCPUs (AMD EPYC).", "r²SCAN+rVV10 single point with independent-particle optics (10 atoms, 120 k-points, 138 bands, k·p interpolation between the k-points): 71 s on 16 vCPUs (Intel Xeon).", "r²SCAN+rVV10 single point with independent-particle optics (10 atoms, 120 k-points, 1 k-point for the optics, 41 empty bands): 27 s on 16 vCPUs (Intel Xeon).", "Together these used 36 vCPU-minutes."]}}